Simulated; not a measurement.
{"material": "amorphous B₅₃Si₄₇ at 2.179 g/cm³", "family": "covalent amorphous films", "design": {"base": "Si", "second": "B", "second_percent": 53, "third": null, "third_percent": 0, "fourth": null, "fourth_percent": 0, "packing": 92}, "nominal_atomic_percent": {"B": 53.0, "Si": 47.0}, "method": "One cell of this glass, which learned potentials quenched from the melt and DFT then relaxed. One cell's values scatter about the glass's. Springs hindered gas molecules from forming while it was hot, and where there is Si they also hinder any O from bonding to C or H. The density is an input. So fast a quench leaves far more dangling bonds than a real film has, and the composition may really crystallise or unmix. VASP then calculated the cells in r²SCAN+rVV10 at one k-point, without spin. A cell counts as relaxed if no force is over 0.15 eV/Å. A learned potential proposes how the ions follow a strain or a field, and directions in which it slides are pinned. That can leave one cell's modulus a fifth too high. The moduli are Voigt's averages, an upper bound. Neighbours are counted within 0.4 Å of the sum of their covalent radii but not across four-membered rings, and their means are over the atoms other than hydrogen. The mean bond length averages each kind of bond's median, and leaves out bonds to hydrogen. The formation energy is from the elements' crystals and molecules, whose runs had their own cutoff and k-meshes, with no correction. The electrons' responses are plain r²SCAN's. The spectrum is of independent electrons on a finer mesh, with the empty bands raised by HSE06's shift. The index is at 633 nm, from ε∞ in a finite field, with that spectrum's dispersion. A defect's absorption can pull a cell's index below √ε∞.", "check_against_measurements": {"summary": "Against measurements on deposited films, at their measured densities, this method's mean error, and its root-mean-square error in a change, were: Young's modulus 15% high and 31% (9 cases, and 4 with no value); index 31% high and 76% (10 cases, and 7 with no value); dielectric constant κ 4% low and 23% (13 cases, and 1 with no value). Over amorphous materials of all sorts, they were 1% high and 2% for 50 bond lengths, and 1% high and 13% for 53 coordination numbers. The index did no better than predicting no change. No formation energy or thermal conductivity was compared.", "properties": {"Young's modulus": {"bar": "missed, with an error in a change of 31%, against a bar of 22% and 143% for predicting no change", "least_change_taken_as_resolved": "37%"}, "dielectric constant κ": {"bar": "missed, with an error in a change of 23%, against a bar of 15% and 40% for predicting no change", "least_change_taken_as_resolved": "27%"}, "mean bond length": {"bar": "missed, with an error in a change of 2.7% among films, against a bar of 2% and 22% for predicting no change", "least_change_taken_as_resolved": "4%"}, "mean coordination number": {"bar": "missed, with an error in a change of 13% (15% among films), against a bar of 10% and 69% for predicting no change", "least_change_taken_as_resolved": "17%"}}, "failed": {"refractive index": "an error in a change of 76%, against a bar of 3.5% and 18% for predicting no change"}}, "atoms_in_the_cell": {"B": 52, "Si": 46}, "density_g_per_cm3": 2.179, "youngs_modulus_gpa": 146.513, "mean_coordination": 4.776, "mean_bond_length_angstrom": 2.034, "formation_energy_ev_per_atom": 0.338, "pressure_gpa": -5.731, "bulk_modulus_gpa": 79.754, "shear_modulus_gpa": 61.363, "hse06_gap_between_levels_at_gamma_ev": 0.822, "failures": ["It gave no response to a field. Its ε∞ was very uneven or far too large, as a level in the gap can make it, and is left out."], "structure_from_the_learned_potential": {"cubic_cell_side_angstrom": 11.221, "positions_angstrom": {"B": [[9.289, 2.462, 1.69], [1.839, 3.871, 10.79], [1.711, 3.753, 1.258], [1.706, 0.254, 1.225], [4.417, 4.658, 1.527], [3.727, 6.043, 10.214], [6.749, 8.458, 10.787], [0.82, 2.967, 5.937], [10.615, 7.596, 3.924], [2.171, 6.119, 3.001], [7.703, 3.401, 10.506], [6.551, 8.873, 1.365], [5.466, 4.558, 8.1], [7.706, 2.8, 0.963], [1.24, 6.69, 1.525], [5.944, 7.29, 0.694], [3.43, 1.197, 9.95], [7.328, 0.093, 10.038], [4.377, 6.525, 0.734], [9.216, 3.095, 0.066], [3.924, 5.97, 2.571], [8.738, 6.402, 0.209], [3.334, 4.411, 9.964], [2.98, 7.272, 1.867], [9.292, 7.941, 0.937], [6.798, 7.274, 2.288], [9.459, 8.188, 4.962], [3.767, 4.159, 8.186], [8.481, 6.726, 1.946], [1.776, 4.172, 6.495], [7.19, 6.077, 1.045], [4.122, 5.787, 8.49], [8.567, 10.764, 0.135], [9.353, 0.55, 1.447], [8.164, 8.467, 2.221], [1.05, 10.054, 2.048], [6.701, 4.24, 6.943], [1.049, 5.054, 2.142], [9.296, 8.97, 3.511], [10.521, 2.876, 5.005], [10.293, 0.018, 11.196], [0.792, 5.124, 0.359], [0.55, 0.963, 11.181], [8.488, 7.919, 10.528], [2.682, 5.225, 7.288], [8.117, 9.184, 0.532], [1.936, 5.479, 10.191], [4.64, 4.8, 11.057], [2.81, 4.531, 2.409], [0.682, 10.44, 0.281], [10.26, 1.732, 0.445], [7.152, 6.73, 10.644]], "Si": [[4.041, 9.853, 4.655], [7.401, 2.239, 7.126], [2.449, 7.336, 11.104], [1.818, 9.383, 10.112], [7.232, 0.265, 5.722], [2.875, 10.683, 6.567], [9.489, 8.571, 8.835], [5.604, 10.749, 1.774], [5.567, 0.276, 4.029], [9.228, 10.886, 9.324], [1.56, 2.076, 9.831], [6.082, 9.818, 9.323], [6.265, 4.287, 4.933], [7.212, 0.884, 0.825], [3.774, 2.784, 2.225], [3.683, 10.636, 9.004], [6.73, 9.286, 6.943], [8.602, 7.825, 6.756], [1.037, 5.886, 8.441], [8.81, 4.291, 4.9], [8.478, 5.353, 6.999], [10.021, 10.815, 3.138], [0.722, 2.095, 1.661], [9.62, 5.943, 3.369], [3.579, 7.025, 6.92], [6.408, 4.281, 1.117], [1.346, 7.518, 4.4], [2.549, 8.982, 2.952], [1.801, 8.547, 6.559], [6.479, 4.978, 9.852], [0.217, 2.67, 7.922], [10.263, 4.683, 8.493], [6.922, 1.932, 9.377], [10.407, 3.6, 3.115], [2.228, 1.514, 5.321], [5.199, 8.001, 5.512], [3.637, 0.796, 0.77], [4.536, 2.779, 9.367], [1.038, 0.518, 3.336], [11.058, 8.212, 1.921], [4.513, 2.363, 4.395], [9.55, 0.983, 5.166], [0.557, 8.197, 8.495], [10.008, 4.93, 10.843], [9.62, 1.235, 7.546], [5.608, 6.394, 3.751]]}}, "structure_relaxed_by_dft": {"cubic_cell_side_angstrom": 11.221, "positions_angstrom": {"B": [[9.328, 2.46, 1.69], [1.831, 3.825, 10.943], [1.678, 3.655, 1.432], [1.766, 0.239, 1.246], [4.509, 4.68, 1.574], [3.636, 6.008, 10.147], [6.742, 8.382, 10.736], [0.789, 3.088, 5.952], [10.632, 7.658, 3.872], [2.16, 6.118, 3.05], [7.78, 3.349, 10.452], [6.565, 8.815, 1.32], [5.363, 4.47, 8.101], [7.688, 2.768, 0.968], [1.257, 6.643, 1.511], [5.935, 7.222, 0.678], [3.551, 1.229, 9.891], [7.429, 0.042, 10.004], [4.363, 6.467, 0.774], [9.179, 3.029, 0.073], [3.953, 5.98, 2.646], [8.73, 6.335, 0.206], [3.187, 4.35, 10.046], [2.989, 7.238, 1.891], [9.307, 7.878, 0.878], [6.813, 7.26, 2.264], [9.436, 8.265, 4.907], [3.635, 4.313, 8.253], [8.492, 6.706, 1.937], [1.773, 4.288, 6.522], [7.203, 6.017, 1.069], [4.101, 5.94, 8.413], [8.601, 10.702, 0.111], [9.324, 0.521, 1.444], [8.175, 8.441, 2.161], [1.099, 10.014, 2.014], [6.616, 4.295, 6.902], [0.972, 5.027, 2.251], [9.221, 9.025, 3.481], [10.473, 2.929, 5.047], [10.334, 0.005, 0.002], [0.77, 5.012, 0.464], [0.606, 0.961, 11.22], [8.479, 7.82, 10.485], [2.668, 5.368, 7.321], [8.13, 9.116, 0.475], [1.858, 5.469, 10.292], [4.558, 4.753, 11.085], [2.85, 4.554, 2.53], [0.734, 10.418, 0.286], [10.317, 1.676, 0.524], [7.132, 6.622, 10.657]], "Si": [[4.021, 9.954, 4.62], [7.177, 2.294, 6.991], [2.533, 7.355, 11.132], [1.884, 9.378, 10.108], [7.146, 0.298, 5.636], [2.849, 10.727, 6.558], [9.51, 8.479, 8.816], [5.622, 10.724, 1.715], [5.479, 0.4, 3.908], [9.33, 10.777, 9.343], [1.627, 2.077, 9.851], [6.109, 9.8, 9.28], [6.219, 4.361, 4.866], [7.209, 0.831, 0.717], [3.688, 2.835, 1.896], [3.754, 10.644, 8.952], [6.736, 9.325, 6.901], [8.608, 7.857, 6.712], [1.01, 5.904, 8.494], [8.776, 4.321, 4.873], [8.414, 5.396, 6.984], [9.926, 10.882, 3.22], [0.692, 2.0, 1.797], [9.631, 6.0, 3.392], [3.664, 7.188, 6.913], [6.467, 4.243, 1.446], [1.335, 7.556, 4.451], [2.566, 8.964, 2.993], [1.792, 8.587, 6.584], [6.356, 4.773, 9.932], [0.251, 2.754, 7.958], [10.242, 4.736, 8.464], [7.704, 1.789, 9.137], [10.426, 3.634, 3.148], [2.137, 1.549, 5.333], [5.221, 8.112, 5.456], [3.69, 0.722, 0.696], [4.512, 2.952, 9.373], [0.984, 0.399, 3.401], [11.067, 8.158, 1.854], [4.285, 2.506, 4.252], [9.472, 1.097, 5.256], [0.584, 8.199, 8.531], [9.985, 4.868, 10.815], [9.775, 1.165, 7.637], [5.628, 6.485, 3.773]]}}, "run_times": ["melt and quenches on learned NEPs in LAMMPS, and an anneal on PET-MAD-S 1.6, 6 runs (98 to 102 atoms): 4,046 to 7,311 s each on 4 vCPUs (AMD EPYC).", "r²SCAN+rVV10 relaxation in VASP, 6 runs (98 to 102 atoms): 341 to 1,314 s each on 16 vCPUs (AMD EPYC, Intel Xeon).", "r²SCAN response to a field in VASP, 2 runs (98 atoms): 1,388 to 1,403 s each on 16 vCPUs (AMD EPYC).", "r²SCAN+rVV10 force constants in VASP, with no result: 301 s on 16 vCPUs (AMD EPYC).", "r²SCAN+rVV10 elastic constants in VASP, 6 runs (98 to 102 atoms): 463 to 1,203 s each on 16 vCPUs (AMD EPYC, Intel Xeon).", "HSE06 levels in VASP, 4 runs (98 to 102 atoms): 49 to 94 s each on 16 vCPUs (AMD EPYC, Intel Xeon).", "r²SCAN optical spectrum in VASP, 4 runs (98 to 102 atoms): 179 to 328 s each on 16 vCPUs (AMD EPYC, Intel Xeon).", "r²SCAN response to a field in VASP, with no result, 2 runs: 35 to 60 s each on 16 vCPUs (AMD EPYC, Intel Xeon).", "r²SCAN+rVV10 force constants in VASP (98 atoms): 516 s on 16 vCPUs (AMD EPYC)."]}